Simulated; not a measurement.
{"property": "adsorption energy", "adsorbate": "Hhfac", "adsorbate_name": "hexafluoroacetylacetone (enol)", "adsorbate_formula": "C5H2F6O2", "surface": "W(110), with half a layer of O in threefold hollows (2×1)", "series": ["Adsorption of the β-diketones on W(110), with half a layer of O in threefold hollows (2×1), changing the end groups", "Adsorption of Hhfac on metals with adsorbed O, changing the metal, with its usual cover of O"], "definition": "The energy of the slab with one adsorbate, less those of the relaxed clean slab and the free adsorbate, so that a negative one means binding. It has no zero-point, thermal or spin–orbit term.", "method": "Plane-wave PAW DFT, with a dipole correction and Gaussian smearing of 0.2 eV, extrapolated to none. r²SCAN+rVV10 relaxed the slabs at a cutoff of 570 eV with a Γ-centred 3×3 mesh. rev-vdW-DF2 and vdW-DF2 each relaxed the lowest structure and its references again, with no search of its own (so a looser form may be lower in it) and with the slab scaled to its own lattice, at 510 eV (570 for vdW-DF2). The free adsorbate is in a box, at Γ with 0.01 eV of smearing, relaxed from a conformer that the learned potential OrbMol chose. The DFT code's cutoffs are the middle of a smooth edge, and its single points have its search for lower electronic states. The slab's runs have no spin.", "slab": "The slab was cut from the bulk crystal, with 4 atomic layers. The lowest 2 are held at the bulk's places. Its cell has 64 W and 8 O, and one adsorbate on one side, which is 0.88 per nm².", "search": "The learned potential PET-MAD with D3 and another learned potential proposed poses from 240 starts and 48 further moves. DFT took a few steps in 10 trials, and went on to relax 2. The search was for the whole molecule, and didn't look for its reactions, whose products may lie much lower. Starts were put in contact, so a barrier may lie between the gas and a structure here.", "known_errors": "This sort of face wasn't checked against measurements. On others r²SCAN+rVV10 mostly bound small adsorbates too strongly, with mean errors of 23% for atoms, radicals and CO on bare metals, 31% for other molecules there and 41% on bare conducting compounds. Against the RPA on its own structures, on Cu, Ru, Mo and TiN, r²SCAN+rVV10 bound molecules more strongly by 0.42 eV on average (44%, in 38 cases), and atoms and radicals by 0.45 eV (12%, in 17). rev-vdW-DF2 did so by 21% and 13%. In 70 random cases, two searches that were at least as thorough as this one differed by over 0.05 eV in five (by up to 1.2 eV, or about 50%), and in a sixth only one of them found a minimum with the molecule whole. So a lower structure is missed in a few per cent or more. In 25 cases, 1.3 to 2 times the area moved the energy by 0.02 eV on average (1%), and 0.19 at most. On ten metallic faces two more held layers moved CO's and O's energies by 0.06 eV on average (2%), and by 0.13 at most.", "adsorption_energy_eV": {"r²SCAN+rVV10": -1.69, "rev-vdW-DF2": -1.16, "vdW-DF2": -0.55}, "agreement": "The 3 functionals agree on the sign. They span 1.14 eV, or 67% of r²SCAN+rVV10's value.", "log10_of_the_desorption_rate_per_s": {"about": "Only an estimate, which takes the binding energy for the barrier. Its prefactor of 1e16 per second is assumed, and could be off by two or three powers of ten. Each 0.1 eV of error in the energy is about another, and r²SCAN+rVV10 mostly binds too strongly, so the true rate is probably higher, and may lie outside the range. A reaction may come first.", "150 °C": {"r²SCAN+rVV10": -4, "range_over_the_functionals": [-4, 9]}, "300 °C": {"r²SCAN+rVV10": 1, "range_over_the_functionals": [1, 11]}}, "in_r²SCAN+rVV10": {"geometry": {"about": "A bond here is a distance within 0.4 Å of the sum of two covalent radii, or 0.3 Å with H.", "binding": "1 of its O is bonded to 3 W of the surface; 1 of its O is bonded to 2 W of the surface; 1 of its C is bonded to 1 W of the surface.", "bonds_to_the_surface": {"adsorbate O (which had bonds to 1 C) to surface W (which had 1 O among its neighbours)": {"ang": [2.12, 2.27], "bond_index_ICOBI": [0.33, 0.24]}, "adsorbate O (which had bonds to 1 C and 1 H) to surface W (which had 1 O among its neighbours)": {"ang": [2.25, 2.38], "bond_index_ICOBI": [0.25, 0.17]}, "adsorbate C (which had bonds to 2 C and 1 O) to surface W (which had 2 O among its neighbours)": {"ang": [2.38], "bond_index_ICOBI": [0.46]}, "adsorbate O (which had bonds to 1 C) to surface W (which had 2 O among its neighbours)": {"ang": [2.36], "bond_index_ICOBI": [0.18]}}, "height_of_its_lowest_O_over_the_outermost_O_ang": 0.35, "its_most_changed_bonds_free_and_adsorbed_ang": {"C–O": [[1.307, 1.486], [1.233, 1.355]], "C–C": [[1.363, 1.481], [1.428, 1.334], [1.541, 1.506], [1.518, 1.524]], "O–H": [[1.011, 0.982]]}, "largest_move_in_the_slab_but_for_H_ang": {"O": 0.2}, "shortest_distance_to_its_periodic_images_ang": 3.96}, "parts_of_the_energy_eV": {"straining_the_slab": 0.53, "straining_the_adsorbate": 4.27, "between_its_periodic_images_without_the_slab": 0.0, "joining_the_two_in_those_shapes": -6.49}, "rVV10's_term_within_the_whole_eV": -0.9, "bader_charges_e": {"net_on_the_adsorbate's_atoms": -1.16, "at_its_closest_bonds_before_and_after": {"adsorbate C (which had bonds to 2 C and 1 O)": [0.7, 0.21], "adsorbate O (which had bonds to 1 C)": [-1.15, -1.25], "surface W (which had 2 O among its neighbours)": [0.64, 0.84], "adsorbate O (which had bonds to 1 C and 1 H)": [-1.16, -1.14]}}, "dipole_of_the_free_adsorbate_debye": 0.79, "work_function_clean_and_covered_eV": [5.13, 4.88], "d_band_centre_of_the_clean_site_from_the_fermi_level_eV": {"W": -0.18}, "other_relaxed_structures": [{"binding": "No atom of it is within bonding distance of the surface, and it has no ordinary hydrogen bond.", "energy_from_the_same_zero_eV": -0.8}], "structure": {"about": "In Å, from the slab's nearest atom, with z along the outward normal.", "cell_ang": [[10.951, 0.0, 0.0], [-3.65, 10.325, 0.0], [0.0, 0.0, 29.0]], "adsorbate": ["O -1.79 -2.57 0.30", "C -2.18 -2.52 1.60", "C -3.02 -1.57 2.01", "C -3.47 -0.46 1.15", "O -2.29 0.32 0.69", "C -4.21 0.51 2.07", "F -5.30 -0.03 2.59", "F -4.54 1.68 1.48", "F -3.40 0.87 3.11", "C -1.60 -3.59 2.49", "F -1.79 -4.82 1.97", "F -0.27 -3.43 2.62", "F -2.15 -3.56 3.70", "H -3.37 -1.62 3.04", "H -1.57 0.45 1.34"], "nearest_atoms_of_the_slab": ["O 0.00 0.00 0.00", "W -0.64 -3.48 -1.22", "W -1.59 -0.81 -1.13", "W -3.36 -3.50 -1.20", "W -2.51 1.72 -1.22", "W -4.27 -0.90 -1.05", "O -1.02 2.60 -0.05", "O -5.85 0.03 -0.07", "O 0.82 -2.61 -0.06", "W -5.15 1.66 -1.17", "O -6.58 2.60 -0.08", "O -4.79 -2.68 -0.01", "O -3.81 -5.18 -0.06", "W 0.35 1.63 -1.22", "W -2.40 -6.09 -1.21", "O 1.68 -5.19 -0.06", "W 1.27 -0.96 -1.22", "W -2.45 -2.19 -3.40"]}}, "as_the_other_functionals_relaxed_it": {"rev-vdW-DF2": {"lattice_longer_by_percent": 0.3, "bond_from_its_O_to_W_ang": 2.12}, "vdW-DF2": {"lattice_longer_by_percent": 2.7, "bond_from_its_O_to_W_ang": 2.18}}, "orbital_levels_from_the_vacuum_eV": {"about": "An empty level within 1.2 eV of the vacuum is left out.", "r²SCAN+rVV10": {"free_adsorbate": {"highest_filled": -7.6, "lowest_empty": -3.84}}}, "runs_below": "They are those on the slab with its adsorbate, and any that ran out of memory. The references' had like inputs, and are left out with their warnings. The first steps were stopped after six on purpose, which the DFT code can call a failure.", "run_times": ["relaxations with a learned potential, and not DFT (87 atoms): 56 s on one shared H100.", "search for poses with the learned potential PET-MAD-S 1.6.0 and D3 (87 atoms): 1,357 s on 16 vCPUs (AMD EPYC).", "r²SCAN+rVV10 first steps from several poses in the DFT code, 3 runs (87 atoms): 2,017 to 3,974 s each on 8 vCPUs (Intel Xeon).", "r²SCAN+rVV10 relaxation, 2 runs (87 atoms): 515 to 1,847 s each on 8 vCPUs (Intel Xeon).", "r²SCAN+rVV10 single point, 2 runs (87 atoms): 324 to 746 s each on 16 vCPUs (Intel Xeon).", "run in the DFT code that needed more memory, 2 runs: 120 to 581 s each on 8 vCPUs (AMD EPYC, Intel Xeon).", "rev-vdW-DF2 relaxation (87 atoms): 548 s on 8 vCPUs (AMD EPYC).", "rev-vdW-DF2 single point (87 atoms): 161 s on 16 vCPUs (Intel Xeon).", "vdW-DF2 relaxation (87 atoms): 401 s on 16 vCPUs (Intel Xeon).", "vdW-DF2 single point (87 atoms): 134 s on 16 vCPUs (Intel Xeon)."]}